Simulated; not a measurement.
{"formula": "Ru2TiSn", "space_group": "Fm-3m", "property": "relaxed structure and ground state", "method": {"name": "HSEsol", "program": "dft", "in_general": "The crystal is relaxed with density functional theory in a plane-wave PAW code, using HSEsol, a hybrid of PBEsol with a quarter of exact exchange at short range, with spin. DFT starts from a learned potential's guess (PET-MAD or PET-OMat) where that lies near the starting structure, and from the starting structure too where the guess goes far. A few collinear magnetic orders are tried wherever a moment survives, and the relaxation keeps the starting symmetry unless such an order lowers it. All this is at 0 K, for perfectly ordered crystals, without zero-point energy, spin–orbit coupling, a Hubbard U or long-range dispersion forces. Here r²SCAN relaxes each crystal first and searches its magnetic orders. HSEsol then relaxes it again on a coarser k-mesh, and its energy is corrected to the usual mesh by the change that r²SCAN shows between the two. In HSE06, where we tested it, that leaves an error of about 2 meV per atom in an insulator, and up to 20 in a metal. Where both functionals give a crystal no moments and a gap of over 0.15 eV, and r²SCAN shows that the coarser mesh displaces its structure, that is corrected in the same way.", "caveats": ["HSEsol keeps HSE06's screening length, which HSE06's authors chose partly by its agreement with 13 solids' measured band gaps, and this crystal may have been among them."]}, "values": {"volume_Å3_per_atom": 14.74, "density_g_per_cm3": 10.38, "formation_energy_eV_per_atom": -0.866, "band_gap_eV": 0.65, "least_direct_gap_eV": 0.7, "magnetic_order": "none"}, "structure": {"cell": {"a": 6.179}, "sites": [["Ru", "8c", 0.25, 0.25, 0.25], ["Ti", "4a", 0, 0, 0], ["Sn", "4b", 0.5, 0.5, 0.5]], "relaxed_in": "HSEsol", "starting_structure": "a calculated one from the Materials Cloud three-dimensional crystals database, as copied in the data set Massive Atomic Diversity", "before_relaxation": {"space_group": "Fm-3m", "cell": {"a": 6.216}, "sites": [["Ru", "8c", 0.25, 0.25, 0.25], ["Ti", "4a", 0, 0, 0], ["Sn", "4b", 0.5, 0.5, 0.5]]}}, "notes_on_the_results": {"notes": ["Relaxed Ru₂TiSn: space group Fm-3m, 4 atoms in the primitive cell, 14.74 Å³ per atom, 10.38 g/cm³", "Neighbours: Ru has 4 Ti at 2.68 Å, 4 Sn at 2.68 Å and 6 Ru at 3.09 Å. Ti has 8 Ru at 2.68 Å and 6 Sn at 3.09 Å. Sn has 8 Ru at 2.68 Å and 6 Ti at 3.09 Å.", "Formation energy: −0.866 eV per atom, from hcp Ru (space group P6_3/mmc), ω-Ti (space group P6/mmm, ferrimagnetic in the lowest state that our search found in HSEsol, unlike the real metal; HSEsol puts this form 27 meV per atom lower than hcp Ti) and grey Sn (space group Fd-3m).", "Magnetism: no moments. No lower state with moments came from a search in r²SCAN, or from a start with high spins in HSEsol.", "r²SCAN had relaxed the crystal to 15.27 Å³ per atom.", "Band gap (HSEsol): 0.65 eV, indirect, from Γ to X. The least direct gap is 0.70 eV, at Γ. On this structure r²SCAN's gap is 0.12 eV, and its least direct gap is 0.24 eV."]}, "run_times": {"this_calculation": ["r²SCAN single point, 7 runs (4 atoms): from 3 s (5×5×5 k-mesh, spin-polarised) to 5 s (9×9×9 k-mesh) on 4 vCPUs, summing to 26 s.", "r²SCAN relaxation (4 atoms, 7×7×7 k-mesh, 4 steps): 4 s on 4 vCPUs (AMD EPYC 9R45).", "HSEsol single point, 4 runs (4 atoms): from 5 s (6×6×6 k-mesh) to 30 s (5×5×5 k-mesh, spin-polarised) on 16 vCPUs (AMD EPYC), summing to 61 s.", "HSEsol relaxation (4 atoms, 5×5×5 k-mesh, 5 steps): 29 s on 16 vCPUs (AMD EPYC).", "r²SCAN single point with band energies, 4 runs (4 atoms, 7×7×7 k-mesh): from 4 s (bands at 5 k-points) to 6 s (bands at 73 k-points) on 4 vCPUs (Intel Xeon), summing to 18 s.", "HSEsol single point with band energies (4 atoms, 6×6×6 k-mesh, bands at 2 k-points): 10 s on 16 vCPUs (AMD EPYC).", "Together these used 30 vCPU-minutes."]}}